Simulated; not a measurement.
{"formula": "InV2O5", "space_group": "Cmcm", "property": "surface energy and work function", "of": {"face": "(0 0 1)", "terminations": ["InO, with O at 1.52 Å beneath it as cut", "O, with VO at 0.52 Å beneath it as cut"]}, "method": {"name": "r²SCAN on a slab", "program": "dft", "known_error": "In our r²SCAN tests on four faces of Fe and Ni, work functions were 0.25 to 1.0 eV too low, and Fe's mean surface energy matched measurement; other magnets' are untested."}, "notes": ["The slab was started in the crystal's magnetic order, and no other was tried at the face.", "The surface stress is rough: in our test on one face of a metal, it went from 0.8 to 1.9 N/m with the mesh and the thickness.", "The moments are sizes, for each element's outermost atoms, however deep those lie. Each is within a sphere whose radius is about 0.4 of its atom's shortest bond, so a change in that bond at the face changes the value by that alone.", "The cut breaks 11.0 In–O (2.08 to 2.40 Å) and 5.5 V–O (2.19 Å) bonds per nm², for the two new faces together.", "The slab's two sides differ, so its energy and stress are their means, and any pair of numbers is in the order of the terminations.", "The slab's atoms weren't shaken in DFT, so any distortion that orders the orbitals at the face may have been missed. In our tests with a U on six faces whose ions have a choice of orbitals, shaking lowered two surface energies, by 12 and 23%.", "The slab is bare and stoichiometric. A learned potential (PET-OMat) chose its cut and starting positions, from which r²SCAN relaxed it, with its middle held. A reconstruction may have been missed, and no other thickness was tried.", "The remaining notes are on the crystal's structure and ground state.", "Without a U, r²SCAN can turn an insulating oxide or halide with moments into a metal.", "r²SCAN can give a metal moments that are too large, or that the real one lacks, and can choose the wrong order."], "caution": "Some of these results are doubtful; see the notes after them.", "structure": {"cell": {"a": 3.652, "b": 9.983, "c": 10.599}, "sites": [["In", "4c", 0, 0.188, 0.25], ["V", "8f", 0, 0.1319, 0.5579], ["O", "4c", 0, 0.7875, 0.25], ["O", "8f", 0, 0.0453, 0.107], ["O", "8f", 0, 0.3167, 0.0582]], "relaxed_in": "r²SCAN", "starting_structure": "a calculated one from the Alexandria database", "slab": {"atoms": 16, "thickness_A": 10.6, "surface_cell": {"a": 3.65, "b": 5.32, "gamma": 69.9}}}, "values": {"mean_surface_energy_J_per_m2": 0.92, "work_function_eV": [4.78, 5.29], "mean_tensile_surface_stress_averaged_over_directions_N_per_m": 2.9, "outer_atoms_move_out_from_slab_middle_A": [{"In": 0.47, "O": -0.43}, {"O": 0.01}], "moment_within_spheres_of_topmost_atoms_μB": [{"V": 0.11}, {"V": 0.92}], "their_moment_within_spheres_in_the_crystal_μB": [{"V": 1.14}, {"V": 1.14}]}, "ground_state": {"method": "r²SCAN", "program": "dft", "energy_above_hull_meV_per_atom": 59, "magnetic_order": "ferromagnetic", "kind_of_order_is_decided_in_this_method": false}, "notes_on_the_results": {"notes": ["In r²SCAN+U (U = 1 eV on V) the crystal is a metal. Here it's relaxed and cut without the U, which our slabs keep only for closed shells, or for magnets with a clear gap. The slab's d or f electrons may still have settled in other orbitals than the crystal's, which isn't checked directly.", "Another cut of this face gives 0.88 J/m².", "The remaining notes are on the crystal's structure and ground state.", "The magnetic order is undecided, since the lowest states are too close to rank with confidence."]}, "run_times": {"this_property": ["The learned potential PET-OMat, first guess at the structure, which DFT may not use (16 atoms): 7 s on 4 vCPUs (Intel Xeon).", "The learned potential PET-OMat, screening and relaxations of candidate slabs, 4 runs: from 46 s (at most 96 atoms, 1 face) to 4.6 min (at most 96 atoms, 13 faces) on 16 vCPUs (AMD EPYC), summing to 10 min.", "r²SCAN relaxation in a fixed cell, 4 runs (spin-polarised, cell with vacuum): from 77 s (16 atoms, 100 k-points, 14 steps) to 10 min (96 atoms, 16 k-points, 8 steps) on 16 vCPUs, summing to 17 min.", "r²SCAN single point, 7 runs (spin-polarised): from 36 s (16 atoms, 1,575 k-points) to 3.4 min (64 atoms, 45 k-points, cell with vacuum) on 16 vCPUs (AMD EPYC), summing to 13 min.", "r²SCAN single point (16 atoms, 1,296 k-points, spin-polarised): 3.1 min on 4 vCPUs (Intel Xeon 6975P-C).", "Together these used 11 vCPU-hours.", "These runs were for 4 cuts of its faces together."]}}